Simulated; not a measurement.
{"formula": "Cu3V2O8", "space_group": "P-1", "property": "phonon spectrum", "method": {"name": "harmonic phonons by finite displacements in r²SCAN", "program": "The DFT code for the forces and phonopy 4.13 for the interpolation, with our own scripts for the force constants and sums", "known_error": "In our tests of r²SCAN on magnetic insulators, mostly with a U, the highest optical frequency at Γ, without any longitudinal shift, was typically 1% from the measured one and at worst 35% (17 crystals), and the entropy, which lacks the spins' part, up to 22% too low (4)."}, "notes": ["The force constants are from frozen waves at 12 distinct wavevectors, on a superlattice that is at least 10 Å across.", "The LO–TO splitting is from Born charges and ε∞ found by perturbation theory with PBEsol+U, on the crystal as relaxed in PBEsol+U, with a U of 7 eV on Cu and 2.4 eV on V, so the longitudinal modes and the highest frequency are less sure than the rest.", "The optical frequencies at Γ are without the shift of the longitudinal modes.", "The sums over the modes are given whether or not the crystal survives to each temperature, and leave out anharmonicity, thermal expansion and the spins' part.", "An instability between the calculated wavevectors could be missed, as could a weak one to a uniform strain.", "The Debye temperature is that of a Debye spectrum with the same mean frequency, and can lie far from the usual one, which rests on the sound waves.", "The dispersion's lines are in the reciprocal axes of the conventional cell, and run from Γ up to the wave that doubles the primitive cell. A point with * is interpolated, which is least sure for the lowest branches, and can make a real mode imaginary. At ζ = 0 the longitudinal modes have their shift for that direction.", "Wavevectors q are in the reciprocal axes of the conventional cell.", "The remaining notes are on the crystal's structure and ground state.", "r²SCAN can choose the wrong magnetic order, or give one to a crystal that really has none."], "caution": "The crystal's structure or ground state is in some doubt; see the notes after the results.", "values": {"has_imaginary_modes": false, "highest_frequency_cm-1": 953, "optical_frequencies_at_gamma_cm-1": [76, 82, 114, 125, 148, 167, 168, 182, 199, 213, 223, 247, 250, 270, 283, 306, 322, 325, 353, 353, 392, 396, 423, 458, 464, 480, 533, 559, 706, 734, 755, 778, 791, 797, 880, 901], "highest_longitudinal_frequency_at_gamma_cm-1": 953, "frequencies_at_zone_boundary_cm-1": {"q = (0, 1/2, 0)": [52, 69, 82, 91, 114, 115, 127, 143, 158, 167, 176, 204, 223, 224, 228, 257, 285, 287, 309, 317, 330, 349, 360, 396, 403, 408, 446, 463, 500, 529, 561, 719, 729, 753, 778, 797, 818, 880, 949], "q = (1/2, 0, 1/2)": [52, 82, 100, 105, 106, 144, 145, 151, 158, 174, 187, 191, 198, 215, 244, 250, 269, 286, 305, 310, 324, 331, 350, 362, 401, 414, 456, 484, 489, 536, 549, 711, 748, 753, 795, 809, 840, 900, 916], "q = (0, 0, 1/2)": [53, 56, 78, 80, 99, 121, 122, 135, 148, 176, 191, 216, 224, 235, 250, 251, 255, 289, 292, 317, 324, 338, 341, 391, 401, 427, 461, 470, 484, 529, 562, 728, 759, 760, 781, 802, 822, 894, 907], "q = (1/2, 1/2, 0)": [57, 65, 79, 116, 119, 120, 138, 152, 167, 171, 191, 194, 200, 218, 230, 232, 253, 266, 306, 309, 341, 349, 358, 378, 396, 445, 450, 467, 490, 522, 558, 710, 735, 790, 792, 820, 828, 893, 898], "q = (0, 1/2, 1/2)": [60, 66, 85, 110, 112, 122, 134, 159, 160, 186, 188, 214, 222, 224, 236, 242, 264, 293, 305, 317, 329, 334, 356, 384, 397, 427, 435, 477, 490, 531, 562, 718, 734, 751, 777, 799, 831, 904, 918], "q = (1/2, 0, 0)": [62, 76, 98, 99, 118, 120, 129, 150, 154, 161, 183, 193, 202, 209, 224, 250, 280, 292, 299, 316, 329, 341, 352, 370, 409, 426, 442, 485, 486, 537, 556, 707, 742, 748, 787, 811, 841, 909, 914], "q = (1/2, 1/2, 1/2)": [69, 80, 86, 120, 124, 125, 132, 156, 173, 174, 191, 195, 208, 224, 244, 246, 252, 277, 298, 311, 320, 334, 359, 362, 397, 448, 456, 456, 491, 529, 550, 719, 746, 780, 796, 813, 833, 891, 902]}, "dispersion_cm-1": {"(ζ, 0, 0)": {"ζ = 0": [0, 0, 0, 76, 85, 114, 125, 148, 168, 168, 182, 199, 213, 224, 250, 252, 277, 284, 306, 324, 325, 353, 354, 396, 407, 423, 462, 464, 483, 533, 565, 707, 734, 771, 778, 797, 830, 901, 941], "ζ = 1/4": [40, 56, 80, 98, 102, 115, 122, 140, 158, 168, 176, 197, 212, 223, 230, 252, 273, 290, 312, 315, 330, 347, 352, 378, 398, 436, 456, 468, 486, 534, 560, 707, 738, 753, 793, 801, 835, 899, 926], "ζ = 1/2": [62, 76, 98, 99, 118, 120, 129, 150, 154, 161, 183, 193, 202, 209, 224, 250, 280, 292, 299, 316, 329, 341, 352, 370, 409, 426, 442, 485, 486, 537, 556, 707, 742, 748, 787, 811, 841, 909, 914]}, "(0, ζ, 0)": {"ζ = 0": [0, 0, 0, 76, 90, 114, 125, 148, 168, 172, 182, 203, 213, 224, 248, 250, 280, 283, 306, 322, 325, 353, 353, 396, 403, 423, 458, 464, 496, 533, 564, 711, 734, 760, 778, 797, 806, 901, 942], "ζ = 1/4*": [34, 48, 67, 86, 92, 115, 134, 137, 163, 168, 174, 201, 221, 230, 236, 259, 277, 293, 302, 319, 330, 349, 356, 390, 404, 426, 444, 465, 499, 532, 562, 713, 732, 756, 776, 797, 815, 889, 945], "ζ = 1/2": [52, 69, 82, 91, 114, 115, 127, 143, 158, 167, 176, 204, 223, 224, 228, 257, 285, 287, 309, 317, 330, 349, 360, 396, 403, 408, 446, 463, 500, 529, 561, 719, 729, 753, 778, 797, 818, 880, 949]}, "(0, 0, ζ)": {"ζ = 0": [0, 0, 0, 76, 83, 114, 127, 148, 168, 168, 182, 199, 213, 224, 247, 250, 271, 291, 306, 325, 325, 353, 358, 392, 396, 423, 459, 464, 485, 533, 559, 734, 751, 773, 778, 797, 829, 901, 904], "ζ = 1/4*": [29, 42, 68, 79, 89, 110, 128, 140, 159, 166, 190, 208, 220, 229, 241, 253, 267, 289, 310, 312, 330, 342, 348, 391, 401, 424, 460, 466, 485, 531, 560, 731, 753, 768, 780, 799, 826, 897, 906], "ζ = 1/2": [53, 56, 78, 80, 99, 121, 122, 135, 148, 176, 191, 216, 224, 235, 250, 251, 255, 289, 292, 317, 324, 338, 341, 391, 401, 427, 461, 470, 484, 529, 562, 728, 759, 760, 781, 802, 822, 894, 907]}}, "density_of_states": {"bin_width_cm-1": 50, "percent_of_modes": [1, 8, 10, 10, 10, 7, 10, 6, 5, 7, 3, 3, 0, 0, 5, 5, 5, 2, 3, 0]}, "mean_frequency_cm-1": 380, "mean_frequency_by_element_cm-1": {"Cu": 196, "V": 398, "O": 444}, "debye_temperature_of_the_mean_frequency_K": 728, "widest_gap_cm-1": 130, "branch_groups": [{"branches": 29, "range_cm-1": [0, 501], "kinetic_energy_percent": {"O": 55, "Cu": 30, "V": 15}}, {"branches": 1, "range_cm-1": [521, 537], "kinetic_energy_percent": {"O": 94}}, {"branches": 1, "range_cm-1": [549, 576], "kinetic_energy_percent": {"O": 83, "Cu": 16}}, {"branches": 6, "range_cm-1": [706, 864], "kinetic_energy_percent": {"O": 77, "V": 22}}, {"branches": 2, "range_cm-1": [879, 953], "kinetic_energy_percent": {"O": 78, "V": 22}}], "zero_point_energy_meV_per_atom": 70.6, "vibrational_free_energy_meV_per_atom": {"50 K": 70, "100 K": 69, "200 K": 59, "298 K": 41, "600 K": -47, "1000 K": -218}, "vibrational_entropy_J_per_K_mol_atoms": {"50 K": 1.6, "100 K": 5.5, "200 K": 13.5, "298 K": 20.2, "600 K": 34.8, "1000 K": 46.8}, "isochoric_heat_capacity_J_per_K_mol_atoms": {"50 K": 3.3, "100 K": 8.3, "200 K": 14.9, "298 K": 18.5, "600 K": 22.8, "1000 K": 24.1}, "isochoric_specific_heat_at_298_K_J_per_g_K": 0.573, "mean_on_site_force_constant_N_per_m": {"Cu": 203, "V": 709, "O": 244}, "rms_displacement_along_one_axis_at_298_K_Å": {"Cu": 0.108, "V": 0.087, "O": 0.109}, "rms_displacement_along_one_axis_at_0_K_Å": {"Cu": 0.046, "V": 0.039, "O": 0.061}, "rms_displacement_by_axis_at_298_K_Å": {"Cu": {"a": 0.104, "b": 0.136, "c": 0.086}, "V": {"a": 0.079, "b": 0.104, "c": 0.078}, "O": {"a": 0.101, "b": 0.125, "c": 0.105}}}, "structure": {"cell": {"a": 5.079, "b": 5.415, "c": 6.501, "alpha": 69.46, "beta": 87.89, "gamma": 68.81}, "sites": [["Cu", "1a", 0, 0, 0], ["Cu", "2i", 0.2636, 0.1872, 0.329], ["V", "2i", 0.3668, 0.3421, 0.7853], ["O", "2i", 0.1374, 0.6698, 0.6518], ["O", "2i", 0.2282, 0.1975, 0.0325], ["O", "2i", 0.3106, 0.6444, 0.167], ["O", "2i", 0.3796, 0.1396, 0.6222]], "relaxed_in": "r²SCAN", "starting_structure": "a measured one from the Crystallography Open Database"}, "ground_state": {"method": "r²SCAN", "program": "dft", "energy_above_hull_meV_per_atom": 7, "magnetic_order": "antiferromagnetic"}, "notes_on_the_results": {"notes": ["The zone's boundary is listed only where a wave doubles the cell. The softest mode there has 69% of its kinetic energy on Cu, 19% on O and 12% on V. Cu moves furthest.", "The forces are those of its calculated antiferromagnetic order at 0 K.", "The remaining notes are on the crystal's structure and ground state.", "Another structure of this formula, a measured one (COD 9015127) in space group P2_1/c, lies 5 meV per atom below the crystal.", "Without a U, the gap in r²SCAN of a compound with moments on an open d shell can be several times too narrow."]}, "run_times": {"this_property": ["r²SCAN single point, 270 runs (spin-polarised): from 23 s (26 atoms, 96 k-points) to 4.4 min (52 atoms, 48 k-points) on 16 vCPUs, summing to 7.2 h.", "PBEsol+U single point, 3 runs (26 atoms, spin-polarised): from 9 s (32 k-points) to 34 s (126 k-points) on 16 vCPUs (AMD EPYC), summing to 52 s.", "PBEsol+U search for the lowest filling of the orbitals (26 atoms, 12 k-points, spin-polarised, light settings): 32 s on 4 vCPUs (AMD EPYC).", "PBEsol+U relaxation (26 atoms, 32 k-points, spin-polarised, 8 steps): 23 s on 16 vCPUs (AMD EPYC).", "PBEsol+U single point with band energies, 3 runs (26 atoms, 126 k-points, spin-polarised): from 21 s (bands at 15 k-points) to 40 s (bands at 131 k-points) on 16 vCPUs (AMD EPYC), summing to 85 s.", "PBEsol+U DFPT permittivity and Born charges with their ground state (26 atoms, 60 k-points, 96-point k-mesh for the field's response in a reduced basis, spin-polarised): 9.1 min on 16 vCPUs (AMD EPYC).", "phonopy, phonon spectrum and thermal properties from given force constants (13 atoms): 7 s on 4 vCPUs (AMD EPYC).", "phonopy, phonon density of states from given force constants (13 atoms): 4 s on 4 vCPUs (AMD EPYC).", "phonopy, phonon dispersion from given force constants (13 atoms): 2 s on 4 vCPUs (AMD EPYC).", "Together these used 119 vCPU-hours."]}}